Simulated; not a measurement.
{"formula": "Rb2CaMnF6", "space_group": "Fm-3m", "property": "phonon spectrum", "method": {"name": "harmonic phonons by finite displacements in r²SCAN+U", "program": "The DFT code for the forces and phonopy 4.13 for the interpolation, with our own scripts for the force constants and sums", "known_error": "In our tests of r²SCAN on magnetic insulators, mostly with a U, the highest optical frequency at Γ, without any longitudinal shift, was typically 1% from the measured one and at worst 35% (17 crystals), and the entropy, which lacks the spins' part, up to 22% too low (4)."}, "notes": ["The force constants are from frozen waves at 8 distinct wavevectors, on a superlattice that is at least 24 Å across.", "The LO–TO splitting is from Born charges and ε∞ found by perturbation theory with PBEsol+U, on the crystal as relaxed in PBEsol+U, with a U of 3.9 eV on Mn, so the longitudinal modes and the highest frequency are less sure than the rest.", "The sums over the modes are given whether or not the crystal survives to each temperature, and leave out anharmonicity, thermal expansion and the spins' part.", "An instability between the calculated wavevectors could be missed, as could a weak one to a uniform strain.", "The Debye temperature is that of a Debye spectrum with the same mean frequency, and can lie far from the usual one, which rests on the sound waves.", "The dispersion's lines are in the reciprocal axes of the conventional cell, and run from Γ up to the wave that doubles the primitive cell. At ζ = 0 the longitudinal modes have their shift for that direction.", "The remaining notes are on the crystal's structure and ground state.", "In our tests on five chlorides and bromides, the gap in r²SCAN with a U was up to 1.5 eV too narrow. We have tested no fluoride, whose gap may be several eV too narrow.", "r²SCAN+U can choose the wrong magnetic order, or give one to a crystal that really has none."], "caution": "The crystal's structure or ground state is in some doubt; see the notes after the results.", "structure": {"cell": {"a": 8.684}, "sites": [["Rb", "8c", 0.25, 0.25, 0.25], ["Ca", "4a", 0, 0, 0], ["Mn", "4b", 0.5, 0.5, 0.5], ["F", "24e", 0.2564, 0, 0]], "relaxed_in": "r²SCAN+U (U = 1.7 eV on Mn)", "starting_structure": "a calculated one from the Alexandria database"}, "values": {"has_imaginary_modes": false, "highest_frequency_cm-1": 499, "optical_frequencies_at_gamma_cm-1": [39, 39, 39, 78, 78, 78, 88, 88, 88, 121, 121, 121, 183, 183, 183, 203, 203, 203, 274, 274, 274, 342, 342, 403, 403, 403, 488], "frequencies_at_zone_boundary_cm-1": {"X": [46, 65, 66, 66, 72, 72, 84, 84, 98, 127, 133, 133, 133, 140, 140, 151, 151, 170, 170, 175, 228, 285, 285, 326, 342, 402, 402, 402, 422, 471], "L": [65, 65, 69, 69, 76, 76, 85, 90, 90, 96, 100, 100, 159, 159, 160, 169, 169, 181, 212, 212, 224, 224, 252, 269, 374, 374, 384, 384, 471, 499]}, "dispersion_cm-1": {"(ζ, 0, 0)": {"ζ = 0": [0, 0, 0, 39, 39, 39, 78, 78, 78, 88, 88, 113, 121, 121, 121, 183, 183, 203, 203, 203, 239, 274, 274, 274, 342, 342, 403, 403, 486, 488], "ζ = 1/2": [42, 44, 44, 72, 75, 75, 78, 83, 83, 88, 88, 127, 129, 129, 150, 177, 177, 187, 187, 205, 216, 269, 280, 280, 342, 372, 403, 403, 461, 489], "ζ = 1": [46, 65, 66, 66, 72, 72, 84, 84, 98, 127, 133, 133, 133, 140, 140, 151, 151, 170, 170, 175, 228, 285, 285, 326, 342, 402, 402, 402, 422, 471]}, "(ζ, ζ, 0)": {"ζ = 0": [0, 0, 0, 39, 39, 39, 78, 78, 78, 88, 88, 113, 121, 121, 121, 183, 183, 203, 203, 203, 239, 274, 274, 274, 342, 342, 403, 403, 486, 488], "ζ = 1/2": [58, 62, 69, 71, 77, 78, 80, 89, 90, 94, 99, 121, 133, 137, 159, 172, 174, 185, 202, 205, 223, 226, 267, 294, 360, 374, 384, 403, 464, 491], "ζ = 1": [46, 65, 66, 66, 72, 72, 84, 84, 98, 127, 133, 133, 133, 140, 140, 151, 151, 170, 170, 175, 228, 285, 285, 326, 342, 402, 402, 402, 422, 471]}, "(ζ, ζ, ζ)": {"ζ = 0": [0, 0, 0, 39, 39, 39, 78, 78, 78, 88, 88, 113, 121, 121, 121, 183, 183, 203, 203, 203, 239, 274, 274, 274, 342, 342, 403, 403, 486, 488], "ζ = 1/4": [45, 45, 59, 66, 66, 69, 75, 76, 76, 96, 96, 114, 121, 133, 133, 191, 191, 194, 194, 202, 248, 253, 253, 268, 356, 356, 397, 397, 477, 497], "ζ = 1/2": [65, 65, 69, 69, 76, 76, 85, 90, 90, 96, 100, 100, 159, 159, 160, 169, 169, 181, 212, 212, 224, 224, 252, 269, 374, 374, 384, 384, 471, 499]}}, "density_of_states": {"bin_width_cm-1": 25, "percent_of_modes": [0, 2, 16, 14, 8, 8, 7, 9, 5, 2, 3, 4, 1, 1, 4, 6, 2, 1, 2, 3]}, "mean_frequency_cm-1": 194, "mean_frequency_by_element_cm-1": {"Rb": 75, "Ca": 260, "Mn": 214, "F": 220}, "debye_temperature_of_the_mean_frequency_K": 373, "widest_gap_cm-1": 19, "branch_groups": [{"branches": 24, "range_cm-1": [0, 326], "kinetic_energy_percent": {"F": 54, "Rb": 25, "Mn": 11}}, {"branches": 4, "range_cm-1": [342, 403], "kinetic_energy_percent": {"F": 81, "Ca": 14}}, {"branches": 2, "range_cm-1": [422, 499], "kinetic_energy_percent": {"F": 88}}], "zero_point_energy_meV_per_atom": 36.1, "vibrational_free_energy_meV_per_atom": {"50 K": 35, "100 K": 31, "200 K": 12, "298 K": -18, "600 K": -150, "1000 K": -384}, "vibrational_entropy_J_per_K_mol_atoms": {"50 K": 4.2, "100 K": 12.1, "200 K": 24.5, "298 K": 33.1, "600 K": 49.7, "1000 K": 62.2}, "isochoric_heat_capacity_J_per_K_mol_atoms": {"50 K": 7.9, "100 K": 14.8, "200 K": 20.6, "298 K": 22.7, "600 K": 24.3, "1000 K": 24.7}, "isochoric_specific_heat_at_298_K_J_per_g_K": 0.597, "mean_on_site_force_constant_N_per_m": {"Rb": 32, "Ca": 184, "Mn": 176, "F": 73}, "rms_displacement_along_one_axis_at_298_K_Å": {"Rb": 0.134, "Ca": 0.083, "Mn": 0.083, "F": 0.155}, "rms_displacement_along_one_axis_at_0_K_Å": {"Rb": 0.053, "Ca": 0.045, "Mn": 0.043, "F": 0.077}}, "ground_state": {"method": "r²SCAN+U", "program": "dft", "energy_above_hull_meV_per_atom": 0, "magnetic_order": "ferromagnetic", "kind_of_order_is_decided_in_this_method": false}, "notes_on_the_results": {"notes": ["The optical frequencies at Γ are without the shift of the longitudinal modes, which takes none above the highest.", "The zone's boundary is listed only where a wave doubles the cell. The softest mode there has 100% of its kinetic energy on F, and moves the atoms mostly across the wavevector. F moves furthest.", "The forces are those of its calculated ferromagnetic order at 0 K.", "The remaining notes are on the crystal's structure and ground state.", "The magnetic order is undecided, since the lowest states are too close to rank with confidence.", "The gap depends on the order: in r²SCAN+U and on the same k-points, another state, with opposed spins and no net moment, has a gap that is 0.22 eV wider."]}, "run_times": {"this_property": ["r²SCAN+U single point, 5 runs (10 atoms, 4×4×4 k-mesh, spin-polarised): 18 to 44 s each on 4 vCPUs (Intel Xeon), summing to 3.0 min.", "r²SCAN+U single point, 33 runs (spin-polarised): from 8 s (20 atoms, 32 k-points) to 80 s (40 atoms, 16 k-points) on 16 vCPUs, summing to 22 min.", "PBEsol+U single point, 2 runs (10 atoms, spin-polarised): 6 s (4×4×4 k-mesh) and 7 s (6×6×6 k-mesh) on 4 vCPUs (Intel Xeon).", "PBEsol+U relaxation (10 atoms, 4×4×4 k-mesh, spin-polarised, 5 steps): 10 s on 4 vCPUs (Intel Xeon).", "PBEsol+U single point with band energies, 2 runs (10 atoms, 6×6×6 k-mesh, spin-polarised): 10 s (bands at 12 k-points) and 19 s (bands at 32 k-points) on 4 vCPUs (Intel Xeon).", "PBEsol+U DFPT permittivity and Born charges with their ground state (10 atoms, 4×4×4 k-mesh, further k-points of its own for the field's response, spin-polarised): 40 s on 4 vCPUs (Intel Xeon).", "phonopy, phonon spectrum and thermal properties from given force constants (10 atoms): 1 s on 4 vCPUs (AMD EPYC).", "phonopy, phonon density of states from given force constants (10 atoms): 2 s on 4 vCPUs (AMD EPYC).", "phonopy, phonon dispersion from given force constants (10 atoms): 1 s on 4 vCPUs (AMD EPYC).", "Together these used 6.3 vCPU-hours."]}}